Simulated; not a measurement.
{"formula": "Y2NiGeO6", "space_group": "P2_1/c", "property": "magnetic ordering temperature, exchange couplings and magnons", "method": {"name": "r²SCAN+U (U = 2.4 eV on Ni) fit to collinear orders' energies, with a classical Monte Carlo", "program": "The DFT code and UppASD 6.0.2", "known_error": "On oxides and fluorides with a U it was mostly too low, and came within a quarter of the measured ordering temperature for 7 of 9 in our first test but only 1 of 11 in a second, where it gave 0.1 to 2 times the measured one, and it was far too high for a ferromagnetic iodide."}, "notes": ["These values belong to the calculated collinear order, which may well not be the real one, and another order would have others.", "The couplings are from the energies of collinear orders, with the relaxed crystal held. 18 runs were made, in cells of up to 40 atoms. The k-meshes have 24 to 48 points.", "The model leaves out anisotropy, which can hold a collinear order against a small gain.", "The Curie–Weiss temperature is much rougher than an ordering temperature, and can have the wrong sign where couplings compete.", "A coupling's neighbours are the number of such pairs that an atom of its first site has, on average.", "With the same couplings, quantum spins S would have mean-field and Curie–Weiss temperatures (S + 1)/S times as large as these classical ones.", "With a U the couplings and magnons may still be too strong. Classical spins order too low, which can hide that in the temperature.", "The remaining notes are on the crystal's structure and ground state.", "In our tests on oxides of divalent Mn or Ni, the gap in r²SCAN with a U was mostly too narrow, by up to 1.8 eV.", "r²SCAN+U can choose the wrong magnetic order, or give one to a crystal that really has none."], "caution": "Some of these results are doubtful; see the notes after them.", "structure": {"cell": {"a": 5.244, "b": 5.552, "c": 9.119, "beta": 124.53}, "sites": [["Y", "4e", 0.2302, 0.0696, 0.7492], ["Ni", "2a", 0, 0, 0], ["Ge", "2d", 0.5, 0, 0.5], ["O", "4e", 0.1539, 0.1842, 0.4486], ["O", "4e", 0.262, 0.7097, 0.4423], ["O", "4e", 0.3683, 0.0366, 0.2607]], "relaxed_in": "r²SCAN+U (U = 2.4 eV on Ni)", "starting_structure": "a calculated one from the Open Quantum Materials Database"}, "values": {"neel_temperature_K": null, "mean_field_temperature_K": null, "curie_weiss_temperature_K": -12, "model_keeps_the_order": false, "magnon_bandwidth_meV": null, "mean_spins_with_what_they_induce_μB": {"Ni": 2.0}, "chief_couplings": [{"pair": "Ni–Ni", "distance_Å": 5.24, "neighbours": 2, "spins": "opposed", "J_meV": -0.15}, {"pair": "Ni–Ni", "distance_Å": 5.34, "neighbours": 4, "spins": "half opposed", "J_meV": -0.17}, {"pair": "Ni–Ni", "distance_Å": 5.37, "neighbours": 4, "spins": "half opposed", "J_meV": -0.34}, {"pair": "Ni–Ni", "distance_Å": 5.55, "neighbours": 2, "spins": "opposed", "J_meV": -0.49}, {"pair": "Ni–Ni", "distance_Å": 7.51, "neighbours": 2, "spins": "parallel", "J_meV": 0.01}, {"pair": "Ni–Ni", "distance_Å": 7.64, "neighbours": 2, "spins": "parallel", "J_meV": 0.03}]}, "ground_state": {"method": "r²SCAN+U", "program": "dft", "energy_above_hull_meV_per_atom": 0, "magnetic_order": "antiferromagnetic"}, "notes_on_the_results": {"notes": ["They are fitted to E = −Σ J e·e over pairs of unit vectors, so a positive J favours parallel spins. There are 7 couplings, out to 9.1 Å, which take in those of longer bonds. Of the couplings, 1 is too small to tell from none, and taken as none. The fit has no separate term for one bond within that reach. The fit misses the energies by 0.00 meV per spin, where those energies span 2.3 meV per spin.", "All of one atom's couplings add up to: Ni +1.38 meV. In such a sum each counts as positive where it favours this order. In the model, parallel spins lie 2.3 meV per spin above this order, with the structure held.", "Cooled in UppASD, the model ends in a spiral or canted state, 0.01 meV per spin below this order. That gain is 1.0% of the cooled state's energy. In that state the Ni–Ni pairs at 5.37 Å that are parallel in this order have a mean cosine of −0.77, and the Ni–Ni pairs at 5.37 Å that are opposed in this order have a mean cosine of +0.50.", "In a classical Monte Carlo (UppASD) the cooled state orders at 2.0 K, against 5.4 K in mean field. Since that state isn't the collinear order that was calculated, neither of its temperatures is given as a value."]}, "run_times": {"this_property": ["r²SCAN+U single point, 17 runs (spin-polarised): from 11 s (20 atoms, 48 k-points) to 41 s (40 atoms, 24 k-points) on 16 vCPUs (AMD EPYC), summing to 5.9 min.", "r²SCAN+U single point (20 atoms, 48 k-points, spin-polarised): 23 s on 4 vCPUs (AMD EPYC).", "UppASD, classical Heisenberg Monte Carlo temperature scan with the model's ground state (4 spins and 32 couplings per cell, supercells of some thousands of spins): 26 s on 16 vCPUs (Intel Xeon).", "Together these used 1.7 vCPU-hours."]}}